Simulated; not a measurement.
{"step": "COH* → OH* + C*", "face": "Rh(211)", "about": "Part of a network of reactions for the thermal atomic layer deposition of Rh on itself. The slab was cut from the crystal at rev-vdW-DF2's lattice (a = 3.811 Å), and is 8.4 Å thick, with its lowest 50% of atoms held. It has (111) terraces three atoms wide, between (100) steps. In rev-vdW-DF2's tests of this slab with Cl, CO and an adatom, a finer k-mesh than the energies' moved an energy of adsorption by up to 0.02 eV (1.3%), a wider cell (where the site was the same) by 0.006 eV (0.4%), and more held layers by 0.03 eV (1.7%), where the percentages are of those energies' mean size. The clean slab has no moment in rev-vdW-DF2, but r²SCAN+rVV10 has a magnetic state that is 2 meV an atom lower, which isn't used.", "method": "Plane-wave PAW DFT in our DFT code. rev-vdW-DF2 made the structures and vibrations, from starts that learned potentials proposed, and r²SCAN+rVV10, optB88-vdW and RPBE are single points on those structures. optB88-vdW is close kin to rev-vdW-DF2, so their agreement shows little, and RPBE has no dispersion, so it binds large fragments too weakly. A star marks what is adsorbed. Each fragment is alone in its cell on a clean face, where a film that grows is crowded and rough. Energies are electronic, with no zero-point energy unless they say so. The slab is Rh72, with its lowest 36 atoms held, in a cell of 1.07 nm² by 25 Å, with a dipole correction. Its k-mesh is 2×2 shifted for structures and 3×3 for energies, which are extrapolated from a Gaussian smearing of 0.2 eV. Each energy had a search for lower electronic states. rev-vdW-DF2's also tested for a magnet, and the other methods have spin only where it found one. Wavenumbers are with the slab held still, so by the reduced mass the stretch of a bond to one of its atoms is too low, by up to about half where that atom is much the lighter. Reactants and products are each at their lowest found, and apart, from runs that aren't among those timed here. Atoms count as bonded within 1.22 times the sum of their covalent radii plus 0.1 Å, and hollows of different stacking aren't told apart.", "search": "The learned potential PET-MAD began 18 scans and 40 guesses with the bonds half made, and refined the lowest, which it also tried at 24 other places. Another learned potential climbed from 32 copies of the lowest tops. DFT tried 2 of the lowest paths, and a lower one may exist. Moves between sites and conformers are taken to be faster than the step. One calculator jumped between all these structures, which is the likely cause of any warning on its trajectory's energy.", "known_errors": ["Against 15 barriers of small molecules on Ru, Rh, Ir and NiAl, derived from measurements (three are those of functionals that match molecular beams, one of them RPBE), the mean absolute error was 0.41 eV (46% of the mean size) in rev-vdW-DF2, 0.50 (55%) in r²SCAN+rVV10, 0.35 (39%) in optB88-vdW and 0.16 (18%) in RPBE. On average rev-vdW-DF2 put the 7 from the gas 0.56 eV (77%) too low, the 5 splittings on the surface 0.29 eV (31%) too low and the 3 recombinations 0.28 eV (22%) too high. In rev-vdW-DF2, 29 differences between them of over 0.2 eV (0.87 on average) were 58% off, and 86% had the right sign. So rev-vdW-DF2 missed our pass mark (0.2 eV and 25%, with differences under 50% off and 85% right in sign). RPBE met it. Trends between faces are barely tested. No measured case had a halogen, a precursor or a large ligand, or was on Mo or a silicide.", "A random 162 steps were searched again on PET-MAD alone, about three times as hard and from another seed. In rev-vdW-DF2 its top was over 0.1 eV lower (about 14% of a typical barrier) in 24, and that much higher in 11. Only 10 of the lower ones were converged saddles that lead to the products, and those were at most 0.5 eV lower.", "As a test of the program alone, VASP made r²SCAN+rVV10 single points on the same structures for 1099 steps of smaller fragments without spin. Its barriers differed from our DFT code's by a mean 0.004 eV (0.6% of their mean size), and by at most 0.03."], "outcome": "The top is a saddle that was converged on DFT's forces, with a negative curvature along its mode. DFT relaxations from its two sides gave the structures before and after it. Those could stop at 0.05 eV/Å, so either may be a shelf and no true minimum.", "top_above_the_reactants_eV": {"rev-vdW-DF2": 0.92, "r²SCAN+rVV10": 0.9, "optB88-vdW": 0.94, "RPBE": 1.13, "range": "0.23 eV, 24% of their mean size (0.04 eV without RPBE)"}, "reaction_energy_eV": {"rev-vdW-DF2": -0.55, "r²SCAN+rVV10": -0.74, "optB88-vdW": -0.49, "RPBE": -0.36, "range": "0.38 eV, 71% of their mean size (0.25 eV without RPBE)", "signs": "agree"}, "rates": {"about": "By transition-state theory, at kT/h over the highest in free energy of the top and the two sides, with no tunnelling, diffusion or count of equivalent paths. Where two fragments meet, a constant is per site, and is to be multiplied by both coverages. The adsorbate's atoms vibrate harmonically on a rigid slab, with imaginary modes and those under 50 cm⁻¹ raised to that, which understates the entropy of what is loosely bound.", "°C": [200, 300, 400], "forward": {"rev-vdW-DF2_zero_point_change_to_the_top_eV": -0.06, "rev-vdW-DF2_prefactor_over_the_top_at_300_°C_per_s": "1.9e+12", "log10_rate_constant_per_s": {"rev-vdW-DF2": [3.1, 4.7, 5.9], "r²SCAN+rVV10": [3.3, 4.9, 6.0], "optB88-vdW": [2.8, 4.5, 5.7], "RPBE": [0.8, 2.8, 4.3], "range": [2.5, 2.1, 1.7], "range_without_RPBE": [0.5, 0.4, 0.3]}}, "backward": {"rev-vdW-DF2_zero_point_change_to_the_top_eV": -0.03, "rev-vdW-DF2_prefactor_over_the_top_at_300_°C_per_s": "5.5e+12", "log10_rate_constant_per_s": {"rev-vdW-DF2": [-2.6, 0.1, 2.0], "r²SCAN+rVV10": [-4.3, -1.3, 0.8], "optB88-vdW": [-2.2, 0.5, 2.3], "RPBE": [-2.8, 0.0, 1.9], "range": [2.1, 1.8, 1.5], "range_without_RPBE": [2.1, 1.8, 1.5]}}}, "in_rev-vdW-DF2": {"apart": {"COH*": "C to 3 Rh", "C*": "C to 5 Rh", "OH*": "O to 2 Rh"}, "along_the_path": {"before": {"eV_against_the_top_on_the_structures_mesh": -0.87, "parting_C1–O2_Å": 1.36, "bonded": "C to 4 Rh"}, "top": {"eV_against_the_top_on_the_structures_mesh": 0.0, "parting_C1–O2_Å": 2.07, "bonded": "C to 4 Rh; O to 1 Rh"}, "after": {"eV_against_the_top_on_the_structures_mesh": -0.88, "parting_C1–O2_Å": 4.46, "bonded": "C to 5 Rh; O to 2 Rh"}}, "at_the_top": {"bonds_to_the_slab_Å": {"C1–Rh(s)": [2.02, 2.02, 2.04, 2.04], "O2–Rh(s)": [2.08]}, "own_bonds_Å": {"O2–H3": 0.98}, "bader_charge_e": -0.7, "bader_charges_e": {"C1": -0.34, "O2": -0.89, "H3": 0.53}, "work_function_eV": {"clean": 5.15, "with_it": 5.19}, "d_band_centre_of_the_bonded_atoms_when_clean_eV": -1.76, "largest_move_of_a_slab_atom_Å": 0.13, "wavenumbers_cm-1": "282i 146 283 395 431 443 582 750 3575", "structure_Å": "C1 0.00 0.00 -0.05; O2 1.12 1.30 1.11; H3 0.41 1.86 1.48; Rh(s) -0.59 1.42 -1.38; Rh(s) 1.51 -0.29 -1.38; Rh(s) 0.11 -2.01 0.06; Rh(s) -2.00 -0.30 0.06; Rh(s) 1.83 2.25 -0.60"}}, "run_times": ["a search for a fragment's poses with the learned potential PET-MAD (75 atoms): 300 s on 16 vCPUs (Intel Xeon).", "a search for a step's saddles with the learned potential PET-MAD (75 atoms): 338 s on 16 vCPUs (AMD EPYC).", "rev-vdW-DF2 search for a saddle and its ends in our DFT code, with the learned potential PET-MAD choosing the steps (75 atoms): 587 s on 16 vCPUs (AMD EPYC).", "rev-vdW-DF2 relaxation of a slab in our DFT code (72 atoms): 34 s on 16 vCPUs (AMD EPYC).", "rev-vdW-DF2 single point on a slab in our DFT code, with a search for lower electronic states, 3 runs (72 to 75 atoms): 25 to 462 s each on 16 vCPUs (AMD EPYC, Intel Xeon).", "r²SCAN+rVV10 single point on a slab in our DFT code, with a search for lower electronic states, 2 runs (72 to 75 atoms): 122 to 141 s each on 16 vCPUs (AMD EPYC).", "optB88-vdW single point on a slab in our DFT code, with a search for lower electronic states, 2 runs (72 to 75 atoms): 38 to 146 s each on 16 vCPUs (AMD EPYC, Intel Xeon).", "RPBE single point on a slab in our DFT code, with a search for lower electronic states, 2 runs (72 to 75 atoms): 29 to 92 s each on 16 vCPUs (AMD EPYC, Intel Xeon).", "searches for saddles and their ends with a learned potential, and not DFT (75 atoms): 17 s on one shared H100.", "rev-vdW-DF2 force constants of an adsorbate by finite differences in our DFT code (75 atoms): 367 s on 16 vCPUs (Intel Xeon)."]}